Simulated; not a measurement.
{"formula": "Sc3Ru2In3", "space_group": "P-62m", "property": "orbital make-up of the electronic states", "method": {"name": "r²SCAN, with Löwdin's projections of the states", "program": "our DFT code", "known_error": "In our tests on 61 crystals, our DFT code and VASP agreed within 0.05 eV on a centre and 1 point on a share nine times in ten, but another choice of orbitals often changes a share by 10 to 60% of itself, and typically moves a centre by 0.1 eV, or by 0.3 for an early metal's d and 0.7 for a metal's p."}, "notes": ["Our DFT code projects the states on free atoms' orbitals, made orthogonal by Löwdin's method, and our own script averages over energy, so counts and shares are approximate.", "A shell's centre is the mean energy of the middle 80% of its filled states, over all its element's atoms, and its marks are the means around their 10% and 90% points. Its count includes its share of the bonds, so a formally empty shell has one too.", "Energies are from the Fermi level, and states are counted down to −12 eV, or −17 for Sc 3d, In 5s and In 5p. A shell may have gaps between its marks, so its centre is a mean and needn't be a level. Weight in a distant band can pull a mark far out, and the centre too.", "Densities of states are of both spins, and are converged to about 5%, except beside narrow peaks and in dips. Those at the Fermi level are averaged over about 0.1 eV, so beside a steep edge they take in its tail.", "The rest of the states lies in shells that aren't named, such as most elements' outer s, or in no orbital, as between the atoms. Most metals' empty p shells aren't projected on, so their neighbours' counts and shares take in part of that weight.", "The d shell of Sc is wide enough to take in part of the neighbours' states, so its weight in the filled states and at the Fermi level can be too high.", "These states are calculated without spin–orbit coupling, which would split In 5p."], "values": {"filled_shells": {"Sc 3d": {"electrons_per_atom": 1.8, "centre_eV": -1.82, "lower_mark_eV": -4.3, "upper_mark_eV": -0.3}, "Ru 4d": {"electrons_per_atom": 7.6, "centre_eV": -1.8, "lower_mark_eV": -3.1, "upper_mark_eV": -0.7}, "In 5s": {"electrons_per_atom": 1.2, "centre_eV": -5.84, "lower_mark_eV": -8.2, "upper_mark_eV": -1.8}, "In 5p": {"electrons_per_atom": 2.2, "centre_eV": -2.76, "lower_mark_eV": -6.3, "upper_mark_eV": -0.4}}, "states_at_the_fermi_level_per_eV_per_atom": 0.72, "mean_states_per_eV_per_atom_in_ranges_from_the_fermi_level": {"−1.5 to 0 eV": 0.96, "−0.3 to 0 eV": 0.6, "0 to 0.3 eV": 0.66, "0 to 1.5 eV": 0.51}, "shares_at_the_fermi_level_percent": {"Sc 3d": 35, "Ru 4d": 28, "In 5p": 27, "In 5s": 2, "the rest": 9}, "states_at_the_fermi_level_per_eV_per_atom_of_its_element": {"Sc 3d": 0.66, "Ru 4d": 0.8, "In 5s": 0.039, "In 5p": 0.51}}, "structure": {"cell": {"a": 7.422, "c": 3.303}, "sites": [["Sc", "3f", 0.4197, 0, 0], ["Ru", "2d", "1/3", "2/3", 0.5], ["In", "3g", 0.7604, 0, 0.5]], "relaxed_in": "r²SCAN", "starting_structure": "a calculated one from the Alexandria database"}, "ground_state": {"method": "r²SCAN", "program": "our DFT code", "energy_above_hull_meV_per_atom": 74, "magnetic_order": "none"}, "notes_on_the_results": {"notes": ["Within 1.5 eV of the Fermi level the density of states, per eV and atom and averaged over about 0.1 eV, is highest (1.45) at −1.35 eV. It stays above half of that from −1.78 to −0.33 eV, which reaches beyond those 1.5 eV. Within 1.5 eV of the Fermi level it is lowest (0.24) at +1.05 eV."]}, "run_times": {"this_property": ["Our DFT code, r²SCAN single point with density of states (8 atoms, 396 k-points, 2,000-point k-mesh for the density of states): 58 s on 4 vCPUs (AMD EPYC)."]}}